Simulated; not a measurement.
{"formula": "LaMnInS3", "space_group": "P2_1/m", "property": "band gap", "method": {"name": "HSE06, without phonons or spin–orbit coupling", "program": "dft", "known_error": "In our tests on eight chalcogenides of divalent manganese, HSE06 missed the measured gap by 0.3 eV on average, and was about 1 eV too narrow in the one oxide."}, "notes": ["HSE06 with spin–orbit coupling isn't set up here for magnets.", "Spin–orbit coupling, which is left out, may change this gap.", "Coordinates of k are in the reciprocal axes of the conventional cell.", "The remaining notes are on the crystal's structure and ground state.", "A non-collinear magnetic order, of which none was calculated, may be lower.", "r²SCAN+rVV10 can choose the wrong magnetic order, or give one to a crystal that really has none."], "structure": {"cell": {"a": 7.469, "b": 4.126, "c": 9.74, "beta": 99.37}, "sites": [["La", "2e", 0.2326, 0.25, 0.4197], ["Mn", "2e", 0.983, 0.25, 0.8862], ["In", "2e", 0.5755, 0.25, 0.1546], ["S", "2e", 0.039, 0.25, 0.655], ["S", "2e", 0.1834, 0.25, 0.0997], ["S", "2e", 0.5202, 0.25, 0.6581]], "relaxed_in": "r²SCAN+rVV10", "starting_structure": "a calculated one from the Open Quantum Materials Database"}, "values": {"band_gap_eV": 2.38, "gap_type": "indirect", "valence_top_at": "zone-boundary point k = (0.5, 0, 0)", "conduction_bottom_at": "Γ", "least_direct_gap_eV": 2.55, "least_direct_gap_at": "zone-boundary point k = (0.5, 0, 0)", "band_gap_with_spin_orbit_eV": null}, "ground_state": {"method": "r²SCAN+rVV10", "program": "dft", "energy_above_hull_meV_per_atom": 66, "band_gap_eV": 1.72, "magnetic_order": "antiferromagnetic"}, "run_times": {"this_property": ["HSE06 single point with band energies (12 atoms, 30 k-points, bands at 9 k-points, spin-polarised): 54 s on 16 vCPUs (AMD EPYC)."]}}